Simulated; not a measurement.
{"formula": "W3Ni2Ir2", "space_group": "Cmmm", "property": "Bader charges", "method": {"name": "r²SCAN, with Bader's analysis of the density", "program": "our DFT code", "known_error": "In our tests on over 100 crystals, our DFT code's and VASP's mean charges of an element differed by 0.01 e in the median, and by about 0.3 e at most, in perchlorates, where our DFT code's match a calculation with all the electrons."}, "notes": ["Sites are numbered by element in the order of the structure's list, and are given only where an element's atoms differ by 0.05 e or more.", "A Bader charge is not an oxidation state: in a salt it's usually smaller, and in an alloy it also counts how the atoms share the space.", "Our own script averages the atoms' charges, and gives any maximum of the density on a bond between two like atoms of a non-metal or metalloid to those atoms.", "Electrons between the atoms, as in an electride, count as an atom's unless the density has a maximum there.", "The values leave out spin–orbit coupling."], "values": {"mean_charges_e": {"W": 0.83, "Ni": -0.33, "Ir": -0.92}, "charges_of_unlike_sites_e": {"W1": 0.87, "W2": 0.81}, "mean_basin_volumes_Å3": {"W": 13.5, "Ni": 11.1, "Ir": 16.6}}, "structure": {"cell": {"a": 3.937, "b": 18.024, "c": 2.704}, "sites": [["W", "2a", 0, 0, 0], ["W", "4i", 0, 0.1558, 0], ["Ni", "4j", 0, 0.2839, 0.5], ["Ir", "4j", 0, 0.4238, 0.5]], "relaxed_in": "r²SCAN", "starting_structure": "a calculated one from the Alexandria database"}, "ground_state": {"method": "r²SCAN", "program": "our DFT code", "energy_above_hull_meV_per_atom": 68, "magnetic_order": "none"}, "run_times": {"this_property": ["Our DFT code, r²SCAN single point with Bader charges (7 atoms, 864 k-points): 33 s on 4 vCPUs (Intel Xeon)."]}}